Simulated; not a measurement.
{"formula": "Sr2CrPd3As4", "space_group": "P-4m2", "property": "orbital make-up of the electronic states", "method": {"name": "r²SCAN, with Löwdin's projections of the states", "program": "our DFT code", "known_error": "In our tests on 61 crystals, our DFT code and VASP agreed within 0.05 eV on a centre and 1 point on a share nine times in ten, but another choice of orbitals often changes a share by 10 to 60% of itself, and typically moves a centre by 0.1 eV, or by 0.3 for an early metal's d and 0.7 for a metal's p."}, "notes": ["Our DFT code projects the states on free atoms' orbitals, made orthogonal by Löwdin's method, and our own script averages over energy, so counts and shares are approximate.", "A shell's centre is the mean energy of the middle 80% of its filled states, over all its element's atoms, and its marks are the means around their 10% and 90% points. Its count includes its share of the bonds, so a formally empty shell has one too.", "Energies are from the Fermi level, and states are counted down to −12 eV, or −17 for Cr 3d, As 4s and As 4p. A shell may have gaps between its marks, so its centre is a mean and needn't be a level. Weight in a distant band can pull a mark far out, and the centre too.", "Densities of states are of both spins, and are converged to about 5%, except beside narrow peaks and in dips. Those at the Fermi level are averaged over about 0.1 eV, so beside a steep edge they take in its tail.", "The rest of the states lies in shells that aren't named, such as most elements' outer s, or in no orbital, as between the atoms. Most metals' empty p shells aren't projected on, so their neighbours' counts and shares take in part of that weight.", "The empty d shell of Sr is projected on for the shares, and not for the counts.", "The d shell of Sr is wide enough to take in part of the neighbours' states, so its weight at the Fermi level can be too high.", "The remaining notes are on the crystal's structure and ground state.", "r²SCAN puts the magnetic metals Cr, Fe and Co too low in energy beside many of their compounds, so one that has been made can seem unstable, most of all where that element is among its competing phases.", "r²SCAN can give a metal moments that are too large, or that the real one lacks, and can choose the wrong order."], "values": {"filled_shells": {"Cr 3d": {"electrons_per_atom": 5.0, "centre_eV": -1.85, "lower_mark_eV": -3.9, "upper_mark_eV": -0.4}, "Pd 4d": {"electrons_per_atom": 9.3, "centre_eV": -3.39, "lower_mark_eV": -5.1, "upper_mark_eV": -1.5}, "As 4s": {"electrons_per_atom": 1.7, "centre_eV": -11.22, "lower_mark_eV": -12.5, "upper_mark_eV": -5.3}, "As 4p": {"electrons_per_atom": 3.9, "centre_eV": -3.45, "lower_mark_eV": -5.7, "upper_mark_eV": -0.7}}, "states_at_the_fermi_level_per_eV_per_atom": 0.5, "mean_states_per_eV_per_atom_in_ranges_from_the_fermi_level": {"−1.5 to 0 eV": 0.59, "−0.3 to 0 eV": 0.56, "0 to 0.3 eV": 0.38, "0 to 1.5 eV": 0.3}, "shares_at_the_fermi_level_percent": {"As 4p": 38, "Pd 4d": 23, "Cr 3d": 20, "Sr 4d": 10, "As 4s": 3, "the rest": 6}, "states_at_the_fermi_level_per_eV_per_atom_of_its_element": {"Sr 4d": 0.25, "Cr 3d": 1.01, "Pd 4d": 0.38, "As 4s": 0.04, "As 4p": 0.47}}, "structure": {"cell": {"a": 4.402, "c": 10.388}, "sites": [["Sr", "2g", 0, 0.5, 0.2566], ["Cr", "1a", 0, 0, 0], ["Pd", "1b", 0.5, 0.5, 0], ["Pd", "2g", 0, 0.5, 0.6202], ["As", "1c", 0.5, 0.5, 0.5], ["As", "1d", 0, 0, 0.5], ["As", "2g", 0, 0.5, 0.8668]], "relaxed_in": "r²SCAN", "starting_structure": "a calculated one from the Alexandria database"}, "ground_state": {"method": "r²SCAN", "program": "our DFT code", "energy_above_hull_meV_per_atom": 47, "magnetic_order": "antiferromagnetic"}, "notes_on_the_results": {"notes": ["Within 1.5 eV of the Fermi level the density of states, per eV and atom and averaged over about 0.1 eV, is highest (0.93) at the lower end of that range. Within 1.5 eV of the Fermi level it is lowest (0.21) at +1.45 eV."]}, "run_times": {"this_property": ["Our DFT code, r²SCAN single point with density of states, 2 runs (20 atoms, 192 k-points, 900-point k-mesh for the density of states, spin-polarised): 2.7 to 2.8 min each on 16 vCPUs (AMD EPYC).", "Of these, the runs added for the analysis of the shells (methods run: r²SCAN) used 44 vCPU-minutes.", "Of these, the runs added for the analysis of the Fermi level (methods run: r²SCAN) used 44 vCPU-minutes.", "A calculation may also rest on runs that weren't added for it."]}}